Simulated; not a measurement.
{"film": "amorphous Ga–Zn oxide (Ga:Zn = 1:5)", "defect": "an oxygen vacancy", "method": "Plane-wave PAW DFT in VASP 6.6.1, with the potentials In_d, Ga_d_GW, Zn, O and H, at 450 eV, in a periodic amorphous cell of about 72 metal atoms, made self-consistent at the one k-point (¼, ¼, ¼). Each run begins with a rough one in PBEsol, which in a charged cell gives a BRMIX warning, as it starts from neutral atoms. Every run is a single point at a structure that r²SCAN relaxed in our DFT code, in a cell that a learned potential had quenched. A defect's structure is a minimum from a search about one site. It needn't be the lowest there, nor its charge the stable one. The cell has one defect for about 100 O, and a uniform background cancels any charge. Its O are matched to the perfect film's by the least movement, which also names any vacant site, and a distance from the defect is from the nearest of that site and its H. r²SCAN and LAK are meta-GGAs, and HSE06 is a screened hybrid. A quadrupole coupling, as NMR sees it, is C_Q = eQV_zz/h, where V_zz is the largest principal value in size of the electric field gradient at the nucleus, with the atoms at rest and no spin. η is that tensor's asymmetry, from 0 to 1, and near 1 the sign of C_Q means little. Q is 2.85783 for ²H, −25.58 for ¹⁷O, 772 for ¹¹⁵In, 107 for ⁷¹Ga and 122 for ⁶⁷Zn, in mb (Pyykkö, Mol. Phys. 116, 1328, 2018), the last good to 8%. The cores are frozen, so their polarisation is left out. The atoms described are any H, any hydroxyl's O, the nearest metal to any H on metal and, where electrons are trapped, the nearby metal or pair of metals whose spheres gain most s electrons in r²SCAN. Beside an H, those must also match the metals that hold the electrons in our DFT code. If that leaves no O or no metal, the most changed one is added, which is that within 4 Å whose 1s level the defect moves most, up or down. In, Ga and Zn count as bonded to O within 2.65, 2.35 and 2.5 Å, and to H within 2.45, 2.2 and 2.25, and H to O within 1.3.", "film's_making": "The film is modelled by 7 cubic, periodic and stoichiometric cells of 150 atoms, with no surface and no hydrogen of their own. A learned potential cooled each from a melt, at 30 K/ps from 1,900 to 700 K, at no pressure. Most compositions were cooled more slowly, but those like this one then tend to crystallise. 1 more of this film's cells was dropped for beginning to crystallise. r²SCAN relaxed the cells to zero pressure, though a cube keeps a shear stress of about 1 GPa, and aged them: it put a vacancy (neutral, and +2) or a proton at each O, or a hydride beside each metal atom, relaxed, undid that and relaxed again, and kept any form that was over 0.04 eV lower with no O–O or metal–metal bond. A wider search can still find lower ones. A sputtered or ALD film isn't made so, and its structure may differ.", "known_errors": "Against PySCF's r²SCAN with all electrons in 11 small molecules, the gradients at In, Ga and Zn were on average 10 to 12% too small with the usual potentials, and 2 to 4% with semicore ones, which free the next s and p shells. With either they were about 4% too small at O, and 3% too large at H. In four cells of amorphous InGaZnO₄, semicore potentials raised In's by 10%, Ga's by 9% and Zn's by 4%. No value here is corrected for that. In five defects' cells with the usual potentials, a cutoff of 600 eV or four k-points moved an element's in r²SCAN by under 1% on average. No larger cell was tried, and no second code has repeated a film.", "lab_check": "Against seven measured couplings of Zn, Ga and O in crystalline oxides and hydroxides, r²SCAN's median miss was 20%, which misses our bar of 15%, LAK's 20% and HSE06's 18%. r²SCAN's were 20 to 26% too small at three Ga, 43% at the one Zn, and up to 17% too large at three O. With semicore potentials, which we tried afterwards, its median miss was 18%. We found none at In or H, or in a film.", "series": "Quadrupole couplings: oxygen vacancies in amorphous Ga–Zn oxide (Ga:Zn = 1:5)", "cell": {"name": "cell 6, site 91", "atoms_with_no_defect": "Ga12 Zn60 O78", "side_Å": 12.24, "film's_density_g/cm³": 5.27}, "charge": "+2", "metals_about_the_vacant_site_in_the_perfect_film": "GaZn2", "atoms_within_4_Å_of_the_defect_or_described_below,_by_their_numbers_in_this_cell,_xyz_in_Å": "the vacant site: 0.00 0.00 0.00; Ga 7: 1.54 -0.82 1.62; O 91: 2.37 -0.63 0.01; O 134: -2.00 -0.10 1.56; O 87: 0.36 -2.20 1.51; Zn 19: -0.26 -2.67 -0.37; Zn 41: -2.63 -0.58 -0.27; Zn 49: -0.85 1.44 2.15; O 110: 0.99 0.75 2.43; O 89: 0.29 -1.89 -1.97; Zn 44: 1.77 -0.81 -1.96; O 108: -0.17 2.94 1.14; Zn 66: -1.22 -1.65 2.51; O 127: -2.22 -2.46 -0.30; O 131: -2.75 -0.09 -2.20; O 114: 1.80 0.74 -3.08; O 78: -3.09 2.08 0.34; Zn 60: 3.66 0.79 0.40; Zn 36: 0.38 2.06 -3.15; Zn 37: -2.89 1.95 -1.64; Zn 67: 1.72 2.80 2.28", "nuclei": [{"nucleus": "¹⁷O of atom 89", "is": "the most changed O within 4 Å", "neighbours_(and_how_many_O_each_metal_has)": "Zn at 1.83 Å (4 O), Zn at 1.86 Å (4 O), Zn at 1.91 Å (4 O)", "from_the_defect_Å": 2.74, "in_the_perfect_film": "Zn at 1.95 Å (4 O), Zn at 1.96 Å (4 O), Zn at 2.01 Å (4 O), Zn at 2.07 Å (4 O)", "moved_from_there_Å": 1.13, "in_the_perfect_film_in_r²SCAN": {"C_Q_MHz": -1.68, "η": 0.69}, "C_Q_MHz": {"r²SCAN": 3.23, "LAK": 2.85, "HSE06": 3.41}, "η": {"r²SCAN": 0.62, "LAK": 0.68, "HSE06": 0.63}}, {"nucleus": "⁶⁷Zn of atom 60", "is": "the most changed metal within 4 Å", "neighbours": "O at 1.90, 1.96, 1.96 and 2.01 Å; nearest metal Zn at 2.59 Å", "from_the_defect_Å": 3.76, "in_the_perfect_film": "O at 1.89, 1.92, 1.96 and 1.99 Å; nearest metal Zn at 2.66 Å", "moved_from_there_Å": 0.32, "in_the_perfect_film_in_r²SCAN": {"C_Q_MHz": 17.6, "η": 0.13}, "C_Q_MHz": {"r²SCAN": -17.0, "LAK": -17.1, "HSE06": -17.8}, "η": {"r²SCAN": 0.88, "LAK": 0.9, "HSE06": 0.88}}], "other_atoms_within_4_Å": {"columns": "the atom (and its neighbours), its distance from the defect in Å, C_Q in MHz in the perfect film in r²SCAN, the same here in r²SCAN, LAK and HSE06, and η here in r²SCAN", "rows": ["Ga 7 (4 O, was 5 O) 2.38 15.2 19.5 19.6 20.4 0.38", "O 91 (GaZn3) 2.45 -3.40 -2.91 -2.68 -3.08 0.37", "O 134 (Zn4, was Zn5) 2.54 -2.65 -2.31 -2.16 -2.39 0.88", "O 87 (GaZn3) 2.69 2.85 -2.46 -2.34 -2.58 0.24", "Zn 19 (4 O) 2.71 16.6 21.0 21.2 21.6 0.91", "Zn 41 (4 O) 2.71 -19.4 25.7 26.3 26.2 0.17", "Zn 49 (4 O) 2.73 -17.3 -13.8 -14.1 -14.5 0.42", "O 110 (GaZn3) 2.73 -2.86 -2.97 -2.86 -3.09 0.30", "Zn 44 (4 O) 2.77 34.4 29.1 29.4 -30.3 0.98", "O 108 (Zn4, was Zn5) 3.16 3.64 4.61 4.24 4.81 0.63", "Zn 66 (4 O) 3.24 10.8 -9.6 -9.7 -9.9 0.67", "O 127 (Zn4) 3.32 2.14 1.48 1.41 1.53 0.92", "O 131 (GaZn3) 3.53 -3.34 4.29 4.05 4.43 0.74", "O 114 (Zn4) 3.64 2.47 -1.60 -1.42 -1.72 0.78", "O 78 (Zn4) 3.74 -2.10 1.42 1.41 1.41 0.70", "Zn 36 (4 O) 3.78 29.7 28.9 29.3 29.3 0.28", "Zn 37 (4 O) 3.85 -13.8 -16.6 -16.9 -17.2 0.72", "Zn 67 (5 O) 4.00 24.8 -20.6 -21.1 -21.4 0.59"]}, "run_times": ["r²SCAN ground state, with core levels and field gradients, in VASP, 2 runs (149 to 150 atoms): 316 to 452 s each on 16 vCPUs (AMD EPYC, Intel Xeon).", "LAK ground state, with core levels and field gradients, in VASP (149 atoms): 481 s on 16 vCPUs (AMD EPYC).", "HSE06 ground state, with core levels and field gradients, in VASP (149 atoms): 3,075 s on 16 vCPUs (AMD EPYC)."]}